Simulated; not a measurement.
{"formula": "Fe2Mo3O8", "space_group": "Cmc2_1", "property": "the gap and the moments in HISS, a hybrid with two range separations", "method": {"name": "a middle-range hybrid, starting from the crystal as relaxed in r²SCAN+U (U = 2.5 eV on Fe and 2.7 eV on Mo)", "program": "dft", "run_in": "HISS", "in_general": "HISS has exact exchange only at middle range (Lucero et al., 2012). Spin–orbit coupling and zero-point motion are left out. Allowing for those, in our tests it usually beat HSE06 in main-group semiconductors above 1.5 eV (tetrahedral ones mostly within 0.3), copper and silver halides, and wide-gap ionic crystals, though there it stays too narrow. Narrower gaps were too wide, and transition-metal oxides' by up to 3 eV. The DFT code gives the levels and the moments, and our own scripts find the band edges among them.", "caveats": ["The authors of HISS fitted its three parameters partly to the band gaps of a small set of solids, and this crystal may have been among them."]}, "notes": ["The DFT code calculated the crystal as relaxed in r²SCAN+U, with no atom moved and in its magnetic order, in HISS, which has exact exchange only at middle range, on PBE: at most 36%, where two electrons are 0.8 Å apart, and none where they meet or are far apart."], "structure": {"cell": {"a": 5.778, "b": 10.014, "c": 10.13}, "sites": [["Fe", "4a", 0, 0.1684, 0], ["Fe", "4a", 0, 0.1685, 0.4403], ["Mo", "4a", 0, 0.3548, 0.7371], ["Mo", "8b", 0.2182, 0.4275, 0.2373], ["O", "4a", 0, 0.0152, 0.8528], ["O", "4a", 0, 0.1654, 0.6345], ["O", "4a", 0, 0.3333, 0.1218], ["O", "4a", 0, 0.4996, 0.3775], ["O", "8b", 0.2342, 0.2449, 0.8471], ["O", "8b", 0.2496, 0.0826, 0.1229]], "relaxed_in": "r²SCAN+U (U = 2.5 eV on Fe and 2.7 eV on Mo)", "starting_structure": "a measured one from the Crystallography Open Database"}, "values": {"band_gap_by_HISS_in_eV": 2.95, "excess_of_the_least_direct_gap_over_the_band_gap_by_HISS_in_eV": 0.05}, "notes_on_the_results": {"notes": ["Band gap (HISS): 2.95 eV, indirect, from a point near k = (0.27, 0, 0) to the zone-boundary point k = (0.5, 0.5, 0.5). The least direct gap is 3.01 eV, at a point near k = (0.27, 0, 0). r²SCAN+U's own gap is 1.56 eV, from a point near k = (0.27, 0, 0) to Γ, and its least direct gap is 1.58 eV. Here k is in the reciprocal axes of the conventional cell.", "Moments in HISS: Fe2 3.34 (3.31 before), Fe1 3.47 (3.45 before) μB, with a net moment of 0.00 μB per formula unit."]}, "run_times": {"this_calculation": ["HISS single point with band energies (26 atoms, 24 k-points, bands at 5 k-points, spin-polarised): 14 min on 16 vCPUs (AMD EPYC)."]}}